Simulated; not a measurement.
{"formula": "BaLa2TiO5", "space_group": "Immm", "property": "electric field gradients and quadrupole couplings", "method": {"name": "r²SCAN+U (U = 1.4 eV on Ti)", "program": "dft", "known_error": "In our tests on 74 crystals, none a known magnet or with a U, 83 quadrupole couplings lay typically 10% from the measured ones, but small ones can be far off, and in four salts with nearly degenerate d orbitals Fe's Mössbauer splittings were mostly 1.6 to 3 times too large."}, "notes": ["The gradients are for atoms at rest. Vzz is the tensor's principal value of largest size. A coupling is the size of eQVzz/h, for the isotope's tabulated quadrupole moment Q (Stone, IAEA, INDC(NDS)-0833, 2021). A site's number counts its element's sites in the structure's order.", "The gradients are those of the magnetic state, whose order, uneven filling of the orbitals or slight distortion can give a site a gradient or an asymmetry that the structure's symmetry forbids. Where it makes a site's atoms differ, the largest is given. An NQR line leaves out the hyperfine field of that order, which would split it.", "The remaining notes are on the crystal's structure and ground state.", "r²SCAN+U can choose the wrong magnetic order, or give one to a crystal that really has none.", "A U can give moments to a compound with one d electron that really has none, as it does the metal SrVO₃, and VO₂, whose ions really pair."], "caution": "Some of these results are doubtful; see the notes after them.", "values": {"sites": {"Ba": {"Vzz_1e21_V_per_m2": 12.0, "asymmetry": 0.03, "isotope": "137Ba", "quadrupole_coupling_size_MHz": 68.3, "highest_NQR_line_MHz": 34.2}, "La": {"Vzz_1e21_V_per_m2": -15.4, "asymmetry": 0.24, "Vzz_axis": "along c (towards a neighbouring O)", "isotope": "139La", "quadrupole_coupling_size_MHz": 76.5, "highest_NQR_line_MHz": 16.3}, "Ti": {"Vzz_1e21_V_per_m2": 9.57, "asymmetry": 0.14, "isotope": "49Ti", "quadrupole_coupling_size_MHz": 57.2, "highest_NQR_line_MHz": 12.2}, "O1": {"Vzz_1e21_V_per_m2": -2.28, "asymmetry": 0.12, "isotope": "17O", "quadrupole_coupling_size_MHz": 1.41, "highest_NQR_line_MHz": 0.422}, "O2": {"Vzz_1e21_V_per_m2": -0.65, "asymmetry": 0.51, "isotope": "17O", "quadrupole_coupling_size_MHz": 0.404, "highest_NQR_line_MHz": 0.116}}}, "structure": {"cell": {"a": 4.016, "b": 6.085, "c": 11.538}, "sites": [["Ba", "2a", 0, 0, 0], ["La", "4j", 0.5, 0, 0.2878], ["Ti", "2c", 0.5, 0.5, 0], ["O", "2d", 0.5, 0, 0.5], ["O", "8l", 0, 0.2321, 0.3679]], "relaxed_in": "r²SCAN+U (U = 1.4 eV on Ti)", "starting_structure": "a calculated one from the Open Quantum Materials Database"}, "ground_state": {"method": "r²SCAN+U", "program": "dft", "energy_above_hull_meV_per_atom": 42, "magnetic_order": "antiferromagnetic"}, "notes_on_the_results": {"notes": ["At Ba, Ti, O1 and O2, a coarser mesh of k-points may change the gradient by up to a quarter, or by 0.04 × 10²¹ V/m² where it is small.", "The remaining notes are on the crystal's structure and ground state.", "The lowest calculated mixture of competing phases rests on the fitted energy of Ti, with which that metal's compounds are usually off by 0.1 eV for each of its atoms, and seldom by over 0.3. Alloys and other metal-rich compounds of Ti are left out in r²SCAN+U, and one of them might lower the mixture.", "The electrons with a U may settle in several states, and this is the lowest that a search found in this cell.", "The crystal comes out as a metal with its U, which suits insulators: a U favours moments, and an order of charges or orbitals that would open a gap can be missed."]}, "run_times": {"this_property": ["r²SCAN+U single point with electric field gradients, 2 runs (18 atoms, spin-polarised): 33 s (288 k-points) and 93 s (800 k-points) on 16 vCPUs (AMD EPYC)."]}}